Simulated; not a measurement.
{"formula": "Nb3Be2", "space_group": "P4/mbm", "property": "optical response and colour of a metal", "method": {"name": "r²SCAN", "program": "dft", "known_error": "In our tests on 21 metals, its reflectance near 633 nm missed the measured one by 4 percentage points in the median, but by 19 to 28 in copper, TiN and AuAl₂, and in an earlier test by 38 in VN."}, "notes": ["The spectrum is that of independent particles, without local fields or spin–orbit coupling. The free electrons' damping isn't calculated, but taken as 0.1 eV. The transitions between bands are smeared by 0.1 eV, and their lifetimes, which would smooth peaks and dips, are left out.", "A reflectance is a flat surface's at normal incidence, and the colour is that of its mirror reflection in daylight. They and ε are means over polarisations. The film is free-standing and has that mean ε, and the sunlight is AM1.5G. The sphere is far smaller than the wavelength, and a value for a range is a mean over photon energy.", "The lowest plasmon is taken as the first energy at which ε₁ rises through zero with an ε₂ under 2, or under 5 if that zero is sharp. The strongest peak of energy loss can lie far higher. Over 8 eV ε₁ often grazes zero, so the plasmon can be many eV wide, and another zero could have counted. Its energy hasn't been tested against measurement."], "values": {"unscreened_plasma_energy_of_free_electrons_eV": 4.49, "least_unscreened_plasma_energy_over_polarisations_eV": 4.02, "polarisation_of_plasmon_and_onset": "along c", "lowest_plasmon_eV": 20.35, "interband_onset_eV": null, "reflectance_percent": {"450 nm": 50, "550 nm": 52, "633 nm": 53, "650 nm": 54}, "permittivity_at_633_nm": {"ε1": -0.85, "ε2": 18}, "interband_ε2": {"0.5 eV": 93, "0.75 eV": 58, "1 eV": 37, "1.25 eV": 30, "1.5 eV": 26, "2 eV": 18, "3 eV": 17, "5 eV": 13}, "plasmonic_quality_−ε1/ε2_at_633_nm": 0.05, "colour_CIELAB": {"L*": 77, "a*": 0, "b*": 2, "C*": 2}, "sunlight_absorbed_by_an_opaque_piece_percent": 39, "daylight_through_a_10_nm_film_percent": 24, "width_of_hyperbolic_range_eV": 0.0, "absorption_of_a_small_sphere_in_water_um2_per_um3": {"400 to 700 nm": 14, "700 to 1350 nm": 5.0}, "mean_interband_ε2_from_800_to_2500_nm": 44}, "structure": {"cell": {"a": 6.509, "c": 3.362}, "sites": [["Nb", "2a", 0, 0, 0], ["Nb", "4h", 0.1796, 0.6796, 0.5], ["Be", "4g", 0.3864, 0.8864, 0]], "relaxed_in": "r²SCAN", "starting_structure": "a calculated one from the Materials Project"}, "ground_state": {"method": "r²SCAN", "program": "dft", "energy_above_hull_meV_per_atom": 0, "magnetic_order": "none"}, "notes_on_the_results": {"notes": ["The free electrons' plasma energy is 4.49 eV (4.0 across c and 5.3 along c). The plasmon is given for light polarised along c, where the crystal conducts best. That polarisation's ε₁ first rises through zero at 2.01 eV, but with an ε₂ of 18 that is too damped to count as a plasmon. The lowest zero that is sharp, or has little loss, is the plasmon at 20.35 eV.", "For light polarised along c, the ε₂ of the transitions between bands is already over 1 at 0.3 eV, the lowest energy that is looked at, so no onset is given. A clear window, in which it stays under 1 just above the plasmon, is looked for only where the plasmon lies under 5 eV.", "At 633 nm, depending on the polarisation, it reflects 54% across c and 52% along c, a contrast of 2 points.", "The absorption of a small sphere of it in water has no strong, clear peak between 0.5 and 5 eV, but rises to 43 μm² per μm³ by 5 eV. The sphere's plasmon needs ε₁ near −3.5 and a small ε₂.", "From 3.50 eV to 3.98 eV, ε₁ is negative for one polarisation and positive for another, and that is the widest of several such stretches. But to count as hyperbolic it has to be larger in size than ε₂ in both, and no such range is 0.05 eV wide. Within that stretch it comes nearest at 3.76 eV, where ε is −1.7 + 15i across c and 2.1 + 13i along c."]}, "run_times": {"this_property": ["r²SCAN single point with independent-particle optics (10 atoms, 400 k-points, 75 empty bands): 10 min on 4 vCPUs (AMD EPYC)."]}}